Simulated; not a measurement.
{"formula": "K2NdP5O15", "space_group": "Cc", "property": "elastic stiffness", "method": {"name": "r²SCAN, from the stresses under strains of about 1% with the atoms relaxed, at 0 K", "program": "our DFT code", "known_error": "In our tests of r²SCAN on semiconductors and insulators without moments, the bulk modulus was typically 6% from the measured one (167 crystals), and the shear modulus 4%, mostly too high (57)."}, "notes": ["The constants are the independent ones, in Voigt's notation, with x along a and y in the plane of a and b.", "The first three moduli are a polycrystal's, as Hill's means of Reuss's and Voigt's bounds, and they give the sound speeds and the Debye temperature. The hydrostatic bulk modulus is a single crystal's, in the limit of zero pressure. The minimum conductivity is Cahill's estimate of what vibrations alone would carry in the same solid fully disordered, at high temperature, and isn't the crystal's.", "An elastically stable crystal can still have unstable vibrations.", "With 4f held in the core, any softening from those electrons' order or their response to a strain is left out. In our tests on 19 such crystals of trivalent lanthanides, eight of them elements, the bulk modulus was typically 4% from the measured one.", "The remaining notes are on the crystal's structure and ground state.", "Nd is calculated as trivalent, with its 4f electrons held in the core, so their moment and levels are left out. Its PAW file is pslibrary's, regenerated with an added f projector that was set by agreement with VASP.", "The gap in r²SCAN is usually too narrow, but the 4f levels that are left out, above all Pr's and Tb's, can really lie inside a wide gap, and make the real one narrower still."], "values": {"bulk_modulus_GPa": 52.1, "shear_modulus_GPa": 27.8, "young_modulus_GPa": 70.8, "poisson_ratio": 0.27, "elastically_stable": true, "elastic_constants_GPa": {"C11": 84.4, "C12": 39.7, "C13": 37.0, "C22": 74.9, "C23": 28.7, "C33": 102, "C44": 25.6, "C55": 32.7, "C66": 31.8, "C15": -2.0, "C25": -0.9, "C35": 5.0, "C46": -0.2}, "density_g_per_cm3": 3.16, "hydrostatic_bulk_modulus_GPa": 51.8, "bulk_modulus_bounds_GPa": [51.8, 52.5], "shear_modulus_bounds_GPa": [27.2, 28.4], "universal_anisotropy_index": 0.23, "bulk_over_shear_modulus": 1.87, "young_moduli_along_x_y_z_GPa": [57.9, 54.7, 82.5], "linear_compressibilities_along_x_y_z_per_TPa": [5.53, 8.32, 5.47], "longitudinal_sound_speed_km_per_s": 5.31, "transverse_sound_speed_km_per_s": 2.97, "mean_sound_speed_km_per_s": 3.3, "debye_temperature_K": 407, "minimum_lattice_thermal_conductivity_W_per_m_K": 1.1}, "structure": {"cell": {"a": 8.426, "b": 11.569, "c": 13.31, "beta": 90.7}, "sites": [["K", "4a", 0, 0.1167, 0], ["K", "4a", 0.1748, 0.1946, 0.3039], ["Nd", "4a", 0.1808, 0.4062, 0.8073], ["P", "4a", 0.0149, 0.1056, 0.7319], ["P", "4a", 0.1051, 0.391, 0.5283], ["P", "4a", 0.3604, 0.1269, 0.7154], ["P", "4a", 0.3673, 0.0764, 0.4989], ["P", "4a", 0.3738, 0.3035, 0.0487], ["O", "4a", 0.0168, 0.2276, 0.7676], ["O", "4a", 0.0333, 0.2645, 0.5205], ["O", "4a", 0.1801, 0.4154, 0.4295], ["O", "4a", 0.1942, 0.0584, 0.7239], ["O", "4a", 0.2052, 0.401, 0.6212], ["O", "4a", 0.2042, 0.0495, 0.465], ["O", "4a", 0.2585, 0.2329, 0.1048], ["O", "4a", 0.3239, 0.3648, 0.9557], ["O", "4a", 0.3567, 0.2398, 0.769], ["O", "4a", 0.3679, 0.1571, 0.5982], ["O", "4a", 0.4283, 0.484, 0.2902], ["O", "4a", 0.4467, 0.0372, 0.0424], ["O", "4a", 0.4516, 0.4031, 0.1192], ["O", "4a", 0.474, 0.1368, 0.4271], ["O", "4a", 0.4855, 0.0427, 0.745]], "relaxed_in": "r²SCAN", "starting_structure": "a calculated one from the Materials Project"}, "ground_state": {"method": "r²SCAN", "program": "our DFT code", "energy_above_hull_meV_per_atom": 5, "magnetic_order_without_4f_moments": "none"}, "run_times": {"this_property": ["Our DFT code, r²SCAN relaxation in a fixed cell for the elastic constants, 9 runs (46 atoms, 32 k-points): from 48 s (5 steps) to 2.4 min (9 steps) on 16 vCPUs (AMD EPYC), summing to 15 min."]}}